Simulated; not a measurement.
{"formula": "NbSn2", "space_group": "Fddd", "property": "surface energy and work function", "of": {"face": "(0 1 0)", "termination": "Sn, with Nb2Sn2 at 0.81 Å beneath it as cut"}, "method": {"name": "r²SCAN on a slab", "program": "dft", "known_error": "In our r²SCAN tests, work functions were 0.2 eV too low on average and up to 0.7 (37 faces of 16 crystals), and five elements' mean surface energies within 21% of measurement; compounds' are untested."}, "notes": ["The surface stress is rough: in our test on one face of a metal, it went from 0.8 to 1.9 N/m with the mesh and the thickness.", "The cut breaks 29.2 Sn–Sn (3.28 to 3.66 Å), 14.6 Nb–Sn (2.95 to 2.96 Å) and 3.7 Nb–Nb (2.85 Å) bonds per nm², for the two new faces together.", "The slab is bare and stoichiometric. A learned potential (PET-OMat) chose its cut and starting positions, from which r²SCAN relaxed it. A reconstruction may have been missed, and no other thickness was tried.", "The values leave out spin–orbit coupling."], "caution": "The crystal's structure or ground state is in some doubt; see the notes after the results.", "structure": {"origin_choice": 2, "cell": {"a": 5.701, "b": 9.873, "c": 19.209}, "sites": [["Nb", "16g", 0.125, 0.125, 0.2523], ["Sn", "16f", 0.125, 0.2932, 0.125], ["Sn", "16g", 0.125, 0.125, 0.5422]], "relaxed_in": "r²SCAN", "starting_structure": "a measured one from the Crystallography Open Database", "slab": {"atoms": 36, "thickness_A": 14.8, "surface_cell": {"a": 5.7, "b": 10.02, "gamma": 73.5}}}, "values": {"surface_energy_J_per_m2": 1.18, "work_function_eV": 4.07, "tensile_surface_stress_averaged_over_directions_N_per_m": 0.9, "outer_atoms_move_out_from_slab_middle_A": {"Sn": -0.26}}, "ground_state": {"method": "r²SCAN", "program": "dft", "energy_above_hull_meV_per_atom": 0, "magnetic_order": "none"}, "notes_on_the_results": {"notes": ["Another cut of this face gives 1.16 J/m².", "The remaining notes are on the crystal's structure and ground state.", "Only estimates put some other structures of this formula higher, so one may still be lower. They rest on stored DFT results in the DFT code's r²SCAN+rVV10, shifted by a fit to the scale of the DFT code's r²SCAN. Only the shift depends on structures that a learned potential relaxed."]}, "run_times": {"this_property": ["The learned potential PET-OMat, first guess at the structure, which DFT may not use (12 atoms): 10 s on 4 vCPUs (AMD EPYC).", "The learned potential PET-OMat, screening and relaxations of candidate slabs, 3 runs (at most 112 atoms): from 39 s (1 face) to 5.7 min (14 faces) on 16 vCPUs, summing to 7.3 min.", "r²SCAN relaxation in a fixed cell, 5 runs (cell with vacuum): from 2.1 min (24 atoms, 49 k-points, 5 steps) to 13 min (36 atoms, 28 k-points, 7 steps) on 16 vCPUs (AMD EPYC), summing to 32 min.", "r²SCAN single point, 8 runs: from 21 s (12 atoms, 700 k-points) to 4.2 min (36 atoms, 60 k-points, cell with vacuum) on 16 vCPUs, summing to 14 min.", "Together these used 14 vCPU-hours.", "These runs were for 5 cuts of its faces together."]}}